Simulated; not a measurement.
{"formula": "MgAgAuIn", "space_group": "F-43m", "property": "relaxed structure and formation energy", "method": {"name": "r²SCAN", "program": "dft", "known_error": "On alloys and other crystals with few anions or none in our tests, it missed measured formation enthalpies by 0.05 eV per atom and volumes by 1.5% on average. Its competing phases and elements may have used any of our builds. Put on one zero, their energies agreed within 0.13 meV per atom in nine of ten, but about one magnetic run in fifty ended in another state."}, "notes": ["A learned potential took the relaxation's first steps, and DFT finished it. No distortion of lower symmetry was looked for, except any that an order of spins or orbitals brings, so the crystal may be unstable against one.", "The values with spin–orbit coupling rest on a further run, with no atom moved. All the others leave it out.", "The hull is built from a list of measured and predicted phases of these elements, in the same method. Most of those were relaxed by a learned potential and then loosely by DFT, which in a few left the potential's cell as it was.", "In our tests the cohesive energies of 22 transition metals missed by 0.4 eV per atom on average, and a compound carries its elements' errors in proportion.", "The states at the Fermi level are averaged over about 0.1 eV.", "The formation energy is relative to hcp Mg, fcc Ag, fcc Au and tetragonal In.", "Our list of phases has no other structure of this formula, so none was compared."], "values": {"formation_energy_eV_per_atom": -0.304, "energy_above_hull_meV_per_atom": 48, "cohesive_energy_eV_per_atom": 2.9, "band_gap_eV": 0.0, "states_at_fermi_level_per_eV_per_atom": 0.22, "unenhanced_sommerfeld_coefficient_mJ_per_K2_per_mol_of_atoms": 0.51, "density_g_per_cm3": 9.92, "volume_Å3_per_atom": 18.58, "magnetic_order": "none", "formation_energy_with_spin_orbit_eV_per_atom": -0.311, "band_gap_with_spin_orbit_eV": 0.0, "states_at_fermi_level_with_spin_orbit_per_eV_per_atom": 0.22, "dimensions_of_bonding": 3, "is_polar": false, "nearest_neighbours_Å": {"Ag–In": 2.89, "Mg–Au": 2.89}, "neighbours": {"Mg": "4 Au at 2.89 Å, 4 Ag at 2.89 Å and 6 In at 3.34 Å", "Ag": "4 In at 2.89 Å, 4 Mg at 2.89 Å and 6 Au at 3.34 Å", "Au": "4 Mg at 2.89 Å, 4 In at 2.89 Å and 6 Ag at 3.34 Å", "In": "4 Ag at 2.89 Å, 4 Au at 2.89 Å and 6 Mg at 3.34 Å"}, "lowest_mixture_of_other_formulas": [{"formula": "MgAuIn", "space_group": "F-43m", "share_of_atoms": 0.5, "formation_energy_eV_per_atom": -0.464, "structure_is_from": "Alexandria"}, {"formula": "Ag3In", "space_group": "Pmmn", "share_of_atoms": 0.333, "formation_energy_eV_per_atom": -0.054, "structure_is_by_analogy": true}, {"formula": "MgAu", "space_group": "Pm-3m", "share_of_atoms": 0.167, "formation_energy_eV_per_atom": -0.61, "structure_is_from": "the Materials Project"}], "energy_above_that_mixture_meV_per_atom": 48}, "structure": {"cell": {"a": 6.674}, "sites": [["Mg", "4a", 0, 0, 0], ["Ag", "4c", 0.25, 0.25, 0.25], ["Au", "4d", 0.75, 0.75, 0.75], ["In", "4b", 0.5, 0.5, 0.5]], "relaxed_in": "r²SCAN", "before_relaxation": {"source": "a calculated one from the Alexandria database", "space_group": "F-43m", "cell": {"a": 6.746}, "sites": [["Mg", "4a", 0, 0, 0], ["Ag", "4c", 0.25, 0.25, 0.25], ["Au", "4d", 0.75, 0.75, 0.75], ["In", "4b", 0.5, 0.5, 0.5]]}}, "notes_on_the_results": {"notes": ["No lower state came from starting with parallel spins."]}, "run_times": {"relaxation_and_ground_state": ["The learned potential PET-MAD, first guess at the structure, which DFT may not use (4 atoms): 17 s on 4 vCPUs (AMD EPYC).", "r²SCAN single point, 4 runs (4 atoms): from 4 s (432 k-points, light settings) to 7 s (432 k-points, spin-polarised, light settings) on 4 vCPUs, summing to 24 s.", "r²SCAN relaxation, 2 runs (4 atoms): 9 s (8×8×8 k-mesh, 4 steps) and 23 s (14×14×14 k-mesh, 5 steps) on 4 vCPUs (Intel Xeon).", "r²SCAN single point with band energies (4 atoms, 9×9×9 k-mesh, bands at 108 k-points): 16 s on 4 vCPUs (Intel Xeon).", "r²SCAN single point with density of states (4 atoms, 12×12×12 k-mesh): 15 s on 4 vCPUs (Intel Xeon).", "r²SCAN+SOC single point with density of states (4 atoms, 12×12×12 k-mesh): 12 s on 16 vCPUs (AMD EPYC).", "Together these used 10 vCPU-minutes."]}}